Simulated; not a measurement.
{"formula": "NaRh(CO3)2", "space_group": "R-3", "property": "effective masses", "method": {"name": "r²SCAN without spin–orbit coupling or phonons, as the bare bands' conductivity masses, averaged over each edge's carriers at 300 K", "program": "The DFT code and BoltzTraP2 26.3.1"}, "notes": ["A carrier's mass is the harmonic mean over directions.", "The distance to the next band is the least at one k-point, among the states within 0.1 eV of the edge.", "Coordinates of k are in the reciprocal axes of the conventional cell.", "The remaining notes are on the crystal's structure and ground state.", "In our tests on compounds of Rh, Ir, Pd, Pt or Au with oxygen or a halogen, the gap in r²SCAN was typically 30 to 50% narrower than HSE06's, which may itself be too wide."], "caution": "Some of these results are doubtful; see the notes after them.", "values": {"electron_mass_mₑ": 6.7, "electron_masses_by_direction_mₑ": {"in the ab plane": 5.0, "along c": 22}, "electron_density_of_states_mass_mₑ": 19, "effective_density_of_conduction_states_at_300_K_per_cm3": 2e+21, "conduction_bottom_at": "near k = (0.04, 0.38, 0.53)", "distance_to_the_next_conduction_band_eV": 0.14, "hole_mass_mₑ": 7.0, "hole_masses_by_direction_mₑ": {"in the ab plane": 5.5, "along c": 15}, "hole_density_of_states_mass_mₑ": 16, "effective_density_of_valence_states_at_300_K_per_cm3": 1.6e+21, "valence_top_at": "zone-boundary point k = (0.5, 0, 0.5)", "distance_to_the_next_valence_band_eV": 0.21}, "structure": {"cell": {"a": 4.716, "c": 16.066}, "sites": [["Na", "3a", 0, 0, 0], ["Rh", "3b", 0, 0, 0.5], ["C", "6c", 0, 0, 0.2369], ["O", "18f", 0.0173, 0.2806, 0.2389]], "relaxed_in": "r²SCAN", "starting_structure": "a calculated one from the Alexandria database"}, "ground_state": {"method": "r²SCAN", "program": "dft", "energy_above_hull_meV_per_atom": 0, "magnetic_order": "none"}, "notes_on_the_results": {"notes": ["HSE06 puts the conduction bottom at zone-boundary point k = (0, 0.5, 1), so the electrons' masses may differ from these."], "on_the_method": {"known_error": "We have no test on bands as narrow as its electrons' and holes', whose masses depend strongly on the functional, and whose real carriers often hop as small polarons."}}, "run_times": {"this_property": ["r²SCAN single point with band energies, 3 runs (10 atoms, 100 k-points): from 4 s (bands at 46 k-points) to 18 s (bands at 114 k-points) on 4 vCPUs (AMD EPYC), summing to 30 s.", "r²SCAN single point with band energies, 3 runs (10 atoms, 100 k-points): from 7 s (bands at 306 k-points) to 8 s (bands at 320 k-points) on 16 vCPUs, summing to 23 s.", "BoltzTraP2, band interpolation and Boltzmann transport (10 atoms, 5 bands, 426 irreducible k-points): 11 s on 4 vCPUs (AMD EPYC).", "Together these used 8.9 vCPU-minutes."]}}